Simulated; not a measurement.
{"series": "Crystals of Zr with 2 ligands bound by 1 N, 1 ligand bound by 10 C", "what_changes": "the ligands, or the crystal's form", "about": "These values are gathered from the members' own records, and the series may have further members that aren't given here. A pair of members is compared in the methods that have both. The methods disagree on it if two put it in opposite orders, each by more than any stated margin, and it's otherwise too close to tell if one is within that margin. Signs are counted likewise. A percentage is null where the mean size is within the margin. Agreement between methods doesn't show that they're right.", "quantities": [{"quantity": "the static energy of sublimation, in kJ/mol", "methods_and_checks": ["Plane-wave PAW DFT in VASP 6.6.1, at 520 eV, without spin–orbit coupling. rev-vdW-DF2 relaxed the crystal, with its cell and in its starting symmetry unless a mode at Γ proved clearly unstable, and the free molecule. r²SCAN-D4, r²SCAN+rVV10 and, in all but the dearest crystals, PBE0-D4 are single points on those structures. The compound is taken to stay this crystal and to evaporate whole: melting, other crystal forms, the loss of a ligand and decomposition weren't calculated, so a value doesn't show that it can be sublimed. In a check against measurements, rev-vdW-DF2 met our marks for enthalpies and temperatures, but missed our mark for changes between like compounds. They're mostly halides, carbonyls, cyclopentadienyls and β-diketonates, with no amide or alkoxide. Some vibrations, single points and gases' shapes were redone after its first scores. On 69 measured crystals the enthalpy's mean error was 13% in rev-vdW-DF2, 13% in r²SCAN-D4, 19% in r²SCAN+rVV10 and 11% in PBE0-D4, with biases of +8%, +3%, +17% and +3%. Part of that is the measurements', as two of one compound differ by 13% on average, in the 39 that have several. In rev-vdW-DF2 the change between 92 like pairs was off by 14 kJ/mol (81% of its mean size), with the right sign in 40 of the 53 changes of 10 kJ/mol or more. On 29, the kelvins at which a measured pressure is reached were off by 8%, 12%, 8% and 12%, in that order of methods, and the pressures by a mean 1.0, 1.6, 1.0 and 1.7 powers of ten. For the 16 metal-organics, hypothetical packings included, log10 of the calculated pressure over the measured one averaged +1.2, +1.9, +0.1 and +2.4, and 9 M(acac)3's entropies of sublimation were 12 to 20% too high, which r²SCAN+rVV10's high enthalpies offset. Hypothetical packings were off by 24% in 25 enthalpies and 15% in 6 temperatures, in rev-vdW-DF2. The worst temperature, ZrBr4's, was off by -44%."], "members": [{"member": "Zr(C13H14Si)(NMe2)2 (C13H14Si is c1c[cH-]c([Si]2(c3cc[cH-]c3)CCC2)c1; NMe2 is C[N-]C) in P-1, COD 4077259", "rev-vdW-DF2": 127.6, "r²SCAN-D4": 109.0, "r²SCAN+rVV10": 130.2, "PBE0-D4": 103.9}, {"member": "Zr(C14H18Si2)(NEt2)2 (C14H18Si2 is C[Si]1(C)c2ccc[c-]2[Si](C)(C)c2ccc[c-]21; NEt2 is CC[N-]CC) in P2_1/c, COD 4077258", "rev-vdW-DF2": 147.4, "r²SCAN-D4": 125.3, "r²SCAN+rVV10": 149.3, "PBE0-D4": 119.5}], "agreement": {"margin": 2.0, "all methods": {"on_each_member's_sign": {"agree": 2, "disagree": 0}, "on_each_pair's_order": {"agree": 1, "disagree": 0}}, "r²SCAN-D4 against rev-vdW-DF2": {"on_each_member's_sign": {"agree": 2, "disagree": 0}, "on_each_pair's_order": {"agree": 1, "disagree": 0}, "mean_difference": -20.4, "mean_absolute_difference_as_percent_of_the_mean_size": 14.8, "mean_absolute_difference_in_changes_between_members_as_percent_of_their_mean_size": 17.7}, "r²SCAN+rVV10 against rev-vdW-DF2": {"on_each_member's_sign": {"agree": 2, "disagree": 0}, "on_each_pair's_order": {"agree": 1, "disagree": 0}, "mean_difference": 2.25, "mean_absolute_difference_as_percent_of_the_mean_size": 1.6, "mean_absolute_difference_in_changes_between_members_as_percent_of_their_mean_size": 3.5}, "PBE0-D4 against rev-vdW-DF2": {"on_each_member's_sign": {"agree": 2, "disagree": 0}, "on_each_pair's_order": {"agree": 1, "disagree": 0}, "mean_difference": -25.8, "mean_absolute_difference_as_percent_of_the_mean_size": 18.8, "mean_absolute_difference_in_changes_between_members_as_percent_of_their_mean_size": 21.2}}}]}